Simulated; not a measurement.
{"formula": "CsLi6NbO6", "space_group": "R-3m", "property": "spin–orbit splittings at the band edges", "method": {"name": "r²SCAN with spin–orbit coupling", "program": "dft", "known_error": "In our tests on 11 semiconductors with no atom heavier than tellurium, r²SCAN's split-off energies were typically 5% under the measured ones (in Carrier and Wei, arXiv:cond-mat/0403409), while its gaps are usually too narrow, and its spin splittings have had only one test against measurement (Sakano et al., arXiv:1205.3005)."}, "notes": ["The bands, and so the gap, were made self-consistent with spin–orbit coupling, with no atom moved.", "The crystal has an inversion, which with time reversal keeps every level twofold, so no band's spins are split.", "Coordinates of k are in the reciprocal axes of the conventional cell.", "The remaining notes are on the crystal's structure and ground state.", "In a wide-gap oxide of Ti, V, Nb, Ta, Mo or W, the gap in r²SCAN is typically 0 to 15% below the measured edge of absorption, by our tests."], "values": {"r²SCAN_gap_without_the_coupling_eV": 4.15, "r²SCAN_gap_with_the_coupling_eV": 4.14, "valence_top_at": "Γ", "conduction_bottom_at": "zone-boundary point k = (0.5, 0.5, 0)", "valence_spin_splitting_meV": 0, "valence_spin_splitting_coefficient_α_eV_Å": 0, "conduction_spin_splitting_meV": 0, "conduction_spin_splitting_coefficient_α_eV_Å": 0}, "structure": {"cell": {"a": 8.328, "c": 7.351}, "sites": [["Cs", "3a", 0, 0, 0], ["Li", "18g", 0.3414, 0, 0.5], ["Nb", "3b", 0, 0, 0.5], ["O", "18h", 0.1177, 0.8823, 0.6499]], "relaxed_in": "r²SCAN", "starting_structure": "a calculated one, made by putting other elements into a structure from the Materials Project or the Crystallography Open Database and relaxing it with the learned potential PET-OMat"}, "ground_state": {"method": "r²SCAN", "program": "dft", "energy_above_hull_meV_per_atom": 24, "magnetic_order": "none"}, "notes_on_the_results": {"notes": ["Without the coupling, neither edge is a threefold level that lies clear of the other bands, so no split-off energy is given."]}, "run_times": {"this_property": ["r²SCAN+SOC single point with band energies (14 atoms, 80 k-points, with a search for the band edges over many further k-points): 14 s on 16 vCPUs (Intel Xeon)."]}}